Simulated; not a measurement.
{"formula": "CeO2", "space_group": "Fm-3m", "property": "refractive index and optical absorption", "method": {"name": "r²SCAN by independent particles, moved to HSE06's gap, without excitons, local fields, phonons or spin–orbit coupling", "program": "dft", "known_error": "In our tests on 54 crystals with direct gaps over 1.2 eV, it missed the refractive index measured below the gap by 3% on average, while Abbe numbers were about a quarter too high, and absorption near the edge was often only half the measured."}, "notes": ["r²SCAN misplaces the f levels of Ce, so the transitions from or to them are unreliable.", "The onsets share the error of HSE06's gap. In our three tests on gaps that end in an empty f level, HSE06 without spin–orbit coupling lay 0 to 1.1 eV above the measured optical gap.", "Coordinates of k are in the reciprocal axes of the conventional cell.", "The remaining notes are on the crystal's structure and ground state.", "The gap in r²SCAN is typically 20 to 30% too narrow, by our tests."], "caution": "Some of these results are doubtful; see the notes after them.", "values": {"refractive_index_at_long_wavelengths": 2.39, "electronic_permittivity": 5.74, "refractive_index_at_589_nm": 2.53, "abbe_number": 13, "onset_of_direct_absorption_at_1_per_μm_eV": 3.69, "onset_above_band_gap_eV": 0.17, "onset_of_direct_absorption_at_10_per_μm_eV": 3.82, "direct_absorption_at_589_nm_per_μm": 0, "efficiency_of_an_ideal_solar_cell_0.5_μm_thick_by_direct_absorption_percent": 0.6}, "measured": ["The measured optical gap is 3.25 eV, from O 2p to Ce 4f states, at an unstated temperature, by diffuse reflectance, taken here to be of the form with space group Fm-3m (Lukens et al., Chemical Science, 2023).", "The measured electronic permittivity is 5.31, by optical transmission and reflection, on a quasi-single crystal (quoted by Zhang et al., Chemistry of Materials, 2022).", "A measured optical gap includes the effect of vibrations, which usually narrow it, by as much as 1 eV in the widest gaps. The exciton's binding lowers it too, and only some calculations include that. It can lie above a calculated one where the gap is indirect or forbidden, or where it is read from a Tauc plot, which depends on the kind of transition that is assumed.", "Measured: electronic permittivity 5.31 (single crystal, transmissivity and reflectivity).", "Measured: electronic permittivity 5.31 (fluorite).", "Measured: refractive index 2.42 (at 589 nm).", "Measured: refractive index 2.2 (fluorite, infrared)."], "structure": {"cell": {"a": 5.438}, "sites": [["Ce", "4a", 0, 0, 0], ["O", "8c", 0.25, 0.25, 0.25]], "relaxed_in": "r²SCAN", "starting_structure": "a measured one from the Crystallography Open Database"}, "ground_state": {"method": "r²SCAN", "program": "dft", "energy_above_hull_meV_per_atom": 0, "magnetic_order": "none"}, "notes_on_the_results": {"notes": ["Every transition is moved up by 1.37 eV, which makes the least direct gap 3.67 eV, as in HSE06. The band gap in HSE06 is 3.52 eV, and without phonons nothing is absorbed between the two.", "The transition across r²SCAN's least direct gap, at a point near k = (0.56, 0.56, 0), is forbidden or nearly so: its Kane energy 2|p|²/m is under 0.01 eV. No transition at that point up to 3.0 eV higher has a mean Kane energy of 1 eV.", "Up to 11 eV, the mean ε₂, smoothed, has peaks of 12 at 4.2 eV, 5.4 at 5.7 eV, 3.9 at 7.2 eV and 3.4 at 9.1 eV.", "Spin–orbit coupling, which is left out, narrows the band gap by 0.08 eV, and may move the onsets by as much."]}, "run_times": {"this_property": ["HSE06 single point with band energies (3 atoms, 6×6×6 k-mesh, bands at 4 k-points): 8 s on 16 vCPUs (Intel Xeon).", "r²SCAN single point with independent-particle optics, 2 runs (3 atoms, 432 k-points): 2 s (1 k-point for the optics, 18 empty bands) and 17 s (22 empty bands) on 4 vCPUs (Intel Xeon).", "Together these used 3.4 vCPU-minutes."]}}